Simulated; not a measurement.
{"formula": "InNbO4", "space_group": "P2/c", "property": "the elastic constants, and the bulk, shear and Young's moduli", "method": {"name": "small strains, starting from the crystal as relaxed in r²SCAN+D4", "program": "our DFT code", "run_in": "r²SCAN+D4", "as_run": ["Our DFT code strained the relaxed crystal, in r²SCAN+D4."], "in_general": "The cell is strained slightly along each independent direction, its atoms are relaxed, and the elastic constants are read from the stresses, in the ground state's own method and magnetic order. The moduli are Hill's means for a dense polycrystal at 0 K. They say how a perfect crystal gives at first, and nothing of when it yields or breaks. Our DFT code, VASP or ABINIT gives the forces and stresses, and our own scripts fit the constants to them. Outside our DFT code they also relax the atoms, and they correct VASP's stress for its cutoff."}, "notes": ["Our DFT code strained the relaxed crystal, in r²SCAN+D4."], "values": {"bulk_modulus_in_GPa": 184, "shear_modulus_in_GPa": 69, "Young's_modulus_in_GPa": 184}, "structure": {"cell": {"a": 4.85, "b": 5.78, "c": 5.143, "beta": 91.01}, "sites": [["In", "2e", 0, 0.1817, 0.25], ["Nb", "2f", 0.5, 0.6787, 0.25], ["O", "4g", 0.2405, 0.1179, 0.5981], ["O", "4g", 0.2846, 0.3979, 0.0612]], "relaxed_in": "r²SCAN+D4", "starting_structure": "a measured one from the Crystallography Open Database"}, "notes_on_the_results": {"notes": ["Elastic constants in GPa (atoms relaxed under strains of about 1%, x along a and y in the plane of a and b): C₁₁ = 273, C₁₂ = 154, C₁₃ = 156, C₂₂ = 250, C₂₃ = 112, C₃₃ = 297, C₄₄ = 70.1, C₅₅ = 94.1, C₆₆ = 62.4, C₁₅ = 0.4, C₂₅ = −10.3, C₃₅ = 19.6, C₄₆ = −15.9.", "A polycrystal, by Hill's mean: bulk modulus 184 GPa, shear modulus 68.9 GPa, Young's modulus 184 GPa, Poisson's ratio 0.33.", "A scan of these strained cells with the program dftd4 found no sharp step in D4."]}, "run_times": {"this_calculation": ["Our DFT code, r²SCAN+D4 relaxation in a fixed cell for the elastic constants, 9 runs (12 atoms, 128 k-points): from 4 s (2 steps) to 19 s (6 steps) on 16 vCPUs, summing to 99 s.", "dftd4, D4 dispersion coefficients under strain (12 atoms): 1 s on 4 vCPUs (AMD EPYC).", "Together these used 26 vCPU-minutes."]}}